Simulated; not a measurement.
{"formula": "Li2Tl2NpS4", "space_group": "C2/m", "property": "band gap", "method": {"name": "HSE06, without phonons or spin–orbit coupling", "program": "dft", "known_error": "We have no test on such magnets, and in our tests on four magnetic dioxides of actinides HSE06 missed the measured gap by 0.3 eV on average."}, "notes": ["The least direct gap is taken within one spin.", "Spin–orbit coupling, which is left out, splits a partly filled f shell, and may change this gap markedly.", "Coordinates of k are in the reciprocal axes of the conventional cell.", "The remaining notes are on the crystal's structure and ground state.", "A partly filled 5f shell has several states in r²SCAN, and a calculation can end in one that is up to 0.1 eV per atom above the lowest, with another gap and another ranking of the magnetic orders.", "The ground state's moments on neptunium are the spins alone, without the orbital moments that spin–orbit coupling brings. The real moments on neptunium, and their order, may be quite different, or they may vanish.", "r²SCAN puts the filled 5f levels of neptunium too high and the empty ones too low, so the real gap may be much wider than r²SCAN's.", "r²SCAN can choose the wrong magnetic order, or give one to a crystal that really has none."], "caution": "The crystal's structure or ground state is in some doubt; see the notes after the results.", "values": {"band_gap_eV": 1.95, "gap_type": "between opposite spins", "valence_top_at": "zone-boundary point k = (0, 0, 0.5)", "conduction_bottom_at": "zone-boundary point k = (0.5, 0.5, −0.5)", "least_direct_gap_eV": 2.44, "least_direct_gap_at": "zone-boundary point k = (0.5, 0.5, −0.5)", "band_gap_with_spin_orbit_eV": null}, "structure": {"cell": {"a": 14.776, "b": 4.085, "c": 7.46, "beta": 110.68}, "sites": [["Li", "4i", 0.3167, 0, 0.0118], ["Tl", "4i", 0.1401, 0, 0.5605], ["Np", "2a", 0, 0, 0], ["S", "4i", 0.1953, 0, 0.1689], ["S", "4i", 0.4829, 0, 0.2275]], "relaxed_in": "r²SCAN", "starting_structure": "a calculated one from the Alexandria database"}, "ground_state": {"method": "r²SCAN", "program": "dft", "energy_above_hull_meV_per_atom": 24, "band_gap_eV": 1.11, "band_gap_with_spin_orbit_eV": 0.95, "magnetic_order": "ferromagnetic", "kind_of_order_is_decided_in_this_method": false}, "notes_on_the_results": {"notes": ["The valence top is in the minority spin, and the conduction bottom in the other.", "HSE06 with spin–orbit coupling isn't set up here for magnets. The change that the coupling makes in r²SCAN would leave a gap of 1.78 eV, but what it does to this partly filled shell there needn't hold in HSE06.", "The remaining notes are on the crystal's structure and ground state.", "The magnetic order is undecided, since the lowest states are too close to rank with confidence.", "The gap depends on the order: in r²SCAN and on the same k-points, another state, with opposed spins and no net moment, has a gap that is 0.07 eV wider."]}, "run_times": {"this_property": ["HSE06 single point with band energies, 2 runs (9 atoms, 36 k-points, bands at 4 k-points, spin-polarised): 2.4 to 3.0 min each on 16 vCPUs (Intel Xeon).", "PBEsol+U single point, 2 runs (9 atoms, 12 k-points, spin-polarised): 8 to 40 s each on 4 vCPUs (Intel Xeon).", "PBEsol+U search for the lowest filling of the orbitals (9 atoms, 12 k-points, spin-polarised, light settings): 86 s on 4 vCPUs (Intel Xeon).", "Together these used 95 vCPU-minutes."]}}